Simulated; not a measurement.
{"film": "amorphous In–Ga oxide (In:Ga = 1:2)", "defect": "an oxygen vacancy", "method": "Plane-wave PAW DFT in VASP 6.6.1, with the potentials In_d, Ga_d_GW, Zn, O and H, at 450 eV, in a periodic amorphous cell of about 72 metal atoms, made self-consistent at the one k-point (¼, ¼, ¼). Each run begins with a rough one in PBEsol, which in a charged cell gives a BRMIX warning, as it starts from neutral atoms. Every run is a single point at a structure that r²SCAN relaxed in our DFT code, in a cell that a learned potential had quenched. A defect's structure is a minimum from a search about one site. It needn't be the lowest there, nor its charge the stable one. The cell has one defect for about 100 O, and a uniform background cancels any charge. Its O are matched to the perfect film's by the least movement, which also names any vacant site, and a distance from the defect is from the nearest of that site and its H. r²SCAN and LAK are meta-GGAs, and HSE06 is a screened hybrid. A quadrupole coupling, as NMR sees it, is C_Q = eQV_zz/h, where V_zz is the largest principal value in size of the electric field gradient at the nucleus, with the atoms at rest and no spin. η is that tensor's asymmetry, from 0 to 1, and near 1 the sign of C_Q means little. Q is 2.85783 for ²H, −25.58 for ¹⁷O, 772 for ¹¹⁵In, 107 for ⁷¹Ga and 122 for ⁶⁷Zn, in mb (Pyykkö, Mol. Phys. 116, 1328, 2018), the last good to 8%. The cores are frozen, so their polarisation is left out. The atoms described are any H, any hydroxyl's O, the nearest metal to any H on metal and, where electrons are trapped, the nearby metal or pair of metals whose spheres gain most s electrons in r²SCAN. Beside an H, those must also match the metals that hold the electrons in our DFT code. If that leaves no O or no metal, the most changed one is added, which is that within 4 Å whose 1s level the defect moves most, up or down. In, Ga and Zn count as bonded to O within 2.65, 2.35 and 2.5 Å, and to H within 2.45, 2.2 and 2.25, and H to O within 1.3.", "film's_making": "The film is modelled by 8 cubic, periodic and stoichiometric cells of 180 atoms, with no surface and no hydrogen of their own. A learned potential cooled each from a melt, at 10 K/ps from 1,900 to 700 K, at no pressure. r²SCAN relaxed the cells to zero pressure, though a cube keeps a shear stress of about 1 GPa, and aged them: it put a vacancy (neutral, and +2) or a proton at each O, or a hydride beside each metal atom, relaxed, undid that and relaxed again, and kept any form that was over 0.04 eV lower with no O–O or metal–metal bond. A wider search can still find lower ones. A sputtered or ALD film isn't made so, and its structure may differ.", "known_errors": "Against PySCF's r²SCAN with all electrons in 11 small molecules, the gradients at In, Ga and Zn were on average 10 to 12% too small with the usual potentials, and 2 to 4% with semicore ones, which free the next s and p shells. With either they were about 4% too small at O, and 3% too large at H. In four cells of amorphous InGaZnO₄, semicore potentials raised In's by 10%, Ga's by 9% and Zn's by 4%. No value here is corrected for that. In five defects' cells with the usual potentials, a cutoff of 600 eV or four k-points moved an element's in r²SCAN by under 1% on average. No larger cell was tried, and no second code has repeated a film.", "lab_check": "Against seven measured couplings of Zn, Ga and O in crystalline oxides and hydroxides, r²SCAN's median miss was 20%, which misses our bar of 15%, LAK's 20% and HSE06's 18%. r²SCAN's were 20 to 26% too small at three Ga, 43% at the one Zn, and up to 17% too large at three O. With semicore potentials, which we tried afterwards, its median miss was 18%. We found none at In or H, or in a film.", "series": "Quadrupole couplings: oxygen vacancies in amorphous In–Ga oxide (In:Ga = 1:2)", "cell": {"name": "cell 3, site 88", "atoms_with_no_defect": "In24 Ga48 O108", "side_Å": 12.97, "film's_density_g/cm³": 5.82}, "charge": "+2", "metals_about_the_vacant_site_in_the_perfect_film": "In3Ga", "atoms_within_4_Å_of_the_defect_or_described_below,_by_their_numbers_in_this_cell,_xyz_in_Å": "the vacant site: 0.00 0.00 0.00; O 176: -0.56 -0.04 -2.02; Ga 46: -1.61 -0.73 1.40; In 17: -0.80 1.84 -1.08; O 88: -2.06 0.84 0.53; In 0: 1.88 -0.90 -1.12; O 73: 2.36 -0.19 0.77; In 5: 1.62 1.60 1.49; O 116: -1.93 -1.92 -0.03; O 159: -0.15 -1.30 2.46; Ga 41: -1.53 -1.63 -1.78; O 81: 0.78 2.77 0.08; O 140: 1.31 -2.69 0.07; O 76: -0.36 2.01 2.38; O 125: 2.71 1.09 -1.55; O 151: 0.07 -2.58 -2.24; O 161: 0.55 2.85 -2.44; O 89: 1.75 -0.59 -3.33; Ga 64: 0.05 -0.04 -3.85; In 16: 0.93 -3.09 2.14; O 174: -1.93 3.37 0.00; O 111: 1.75 0.76 3.42", "nuclei": [{"nucleus": "¹⁷O of atom 176", "is": "the most changed O within 4 Å", "neighbours_(and_how_many_O_each_metal_has)": "Ga at 1.88 Å (4 O), Ga at 1.93 Å (4 O), In at 2.12 Å (6 O)", "from_the_defect_Å": 2.1, "in_the_perfect_film": "Ga at 1.84 Å (4 O), Ga at 1.84 Å (4 O), In at 2.14 Å (7 O)", "moved_from_there_Å": 0.75, "in_the_perfect_film_in_r²SCAN": {"C_Q_MHz": 5.65, "η": 0.27}, "C_Q_MHz": {"r²SCAN": 4.01, "LAK": 3.77, "HSE06": 4.13}, "η": {"r²SCAN": 0.34, "LAK": 0.34, "HSE06": 0.35}}, {"nucleus": "¹¹⁵In of atom 5", "is": "the most changed metal within 4 Å", "neighbours": "O at 2.02, 2.07, 2.10, 2.20 and 2.30 Å; nearest metal Ga at 3.01 Å", "from_the_defect_Å": 2.72, "in_the_perfect_film": "O at 2.07, 2.07, 2.08, 2.13 and 2.28 Å; nearest metal Ga at 3.06 Å", "moved_from_there_Å": 0.65, "in_the_perfect_film_in_r²SCAN": {"C_Q_MHz": 329, "η": 0.42}, "C_Q_MHz": {"r²SCAN": 351, "LAK": 346, "HSE06": 368}, "η": {"r²SCAN": 0.91, "LAK": 0.92, "HSE06": 0.91}}], "other_atoms_within_4_Å": {"columns": "the atom (and its neighbours), its distance from the defect in Å, C_Q in MHz in the perfect film in r²SCAN, the same here in r²SCAN, LAK and HSE06, and η here in r²SCAN", "rows": ["Ga 46 (4 O, was 5 O) 2.26 13.5 -19.3 -19.3 -20.1 0.25", "In 17 (6 O, was 7 O) 2.28 108 112 111 119 0.59", "O 88 (InGa2, was InGa3) 2.28 2.86 6.48 6.16 6.67 0.58", "In 0 (5 O, was 6 O) 2.37 -121 237 234 254 0.52", "O 73 (In2Ga) 2.49 5.54 6.24 5.84 6.48 0.26", "O 116 (InGa2) 2.72 4.47 4.95 4.60 5.17 0.76", "O 159 (In2Ga) 2.78 6.01 6.39 6.09 6.56 0.84", "Ga 41 (4 O) 2.86 22.1 21.3 21.5 22.2 0.63", "O 81 (In2Ga, was In2Ga2) 2.88 2.83 2.93 2.76 3.08 0.33", "O 140 (In2Ga) 2.99 4.35 5.22 4.79 5.53 0.12", "O 76 (InGa2) 3.13 3.01 -3.13 -2.95 -3.25 0.79", "O 125 (In2Ga, was InGa2) 3.31 2.17 2.93 2.73 3.10 0.62", "O 151 (Ga3, was InGa3) 3.42 2.62 4.07 3.84 4.20 0.38", "O 161 (In2Ga) 3.79 4.65 4.84 4.57 5.04 0.67", "O 89 (InGa3, was InGa2) 3.81 4.47 3.12 2.99 3.18 0.94", "Ga 64 (4 O) 3.85 -16.6 -26.4 -26.5 -27.5 0.43", "In 16 (6 O) 3.87 -262 -212 -210 -222 0.66", "O 174 (InGa3) 3.88 2.67 3.39 3.39 3.35 0.73", "O 111 (In3Ga) 3.91 2.07 -3.11 -2.92 -3.30 0.82"]}, "run_times": ["r²SCAN ground state, with core levels and field gradients, in VASP, 2 runs (179 to 180 atoms): 512 to 1,068 s each on 16 vCPUs (AMD EPYC, Intel Xeon).", "LAK ground state, with core levels and field gradients, in VASP (179 atoms): 1,001 s on 16 vCPUs (AMD EPYC).", "HSE06 ground state, with core levels and field gradients, in VASP (179 atoms): 2,223 s on 16 vCPUs (Intel Xeon)."]}